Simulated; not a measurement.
{"formula": "Li4AsF", "space_group": "Cmc2_1", "property": "refractive index and optical absorption", "method": {"name": "r²SCAN by independent particles, moved to HSE06's gap, without excitons, local fields, phonons or spin–orbit coupling", "program": "dft", "known_error": "In our tests on 54 crystals with direct gaps over 1.2 eV, it missed the refractive index measured below the gap by 3% on average, while Abbe numbers were about a quarter too high, and absorption near the edge was often only half the measured."}, "notes": ["The onsets share the error of HSE06's gap. In our tests on 150 semiconductors to which it gave 1 to 4 eV, HSE06 missed the measured gap by 0.3 eV on average, and was up to about 1 eV too narrow in ionic ones.", "Coordinates of k are in the reciprocal axes of the conventional cell.", "The remaining notes are on the crystal's structure and ground state.", "The gap in r²SCAN is typically 20 to 30% too narrow, by our tests."], "values": {"refractive_index_at_long_wavelengths": 2.29, "electronic_permittivity": 5.26, "refractive_index_at_589_nm": 2.47, "refractive_index_at_589_nm_by_polarisation": {"along a": 2.44, "along b": 2.51, "along c": 2.47}, "birefringence_at_long_wavelengths": 0.048, "birefringence_at_589_nm": 0.07, "abbe_number": 9.4, "onset_of_direct_absorption_at_1_per_μm_eV": 3.36, "onset_above_band_gap_eV": 0.77, "onset_of_direct_absorption_at_10_per_μm_eV": 3.63, "direct_absorption_at_589_nm_per_μm": 0, "efficiency_of_an_ideal_solar_cell_0.5_μm_thick_by_direct_absorption_percent": 2.3}, "structure": {"cell": {"a": 4.317, "b": 13.505, "c": 5.404}, "sites": [["Li", "4a", 0, 0.0322, 0], ["Li", "4a", 0, 0.1779, 0.4019], ["Li", "4a", 0, 0.2017, 0.8941], ["Li", "4a", 0, 0.4272, 0.1644], ["As", "4a", 0, 0.3638, 0.6492], ["F", "4a", 0, 0.0864, 0.6712]], "relaxed_in": "r²SCAN", "starting_structure": "a calculated one from the Alexandria database"}, "ground_state": {"method": "r²SCAN", "program": "dft", "energy_above_hull_meV_per_atom": 55, "magnetic_order": "none"}, "notes_on_the_results": {"notes": ["Every transition is moved up by 0.26 eV, which makes the least direct gap 2.79 eV, as in HSE06. The band gap in HSE06 is 2.59 eV, and without phonons nothing is absorbed between the two.", "The transition across r²SCAN's least direct gap, at a point near k = (0, 0.17, 0), is weak: its Kane energy 2|p|²/m is 0.02 eV, as a mean over polarisations (0.06 along a, 0.00 along b and 0.00 along c). The first transition at that point whose mean Kane energy is 1 eV or more lies 0.61 eV higher.", "Direct absorption that is under 1 per μm, but can still matter in a thick piece, begins at the least direct gap of 2.79 eV.", "Some polarisation reaches 1 per μm at 3.24 eV, and at 3.57 eV all of them do, a spread of 0.34 eV. By axis, it is first reached at 3.36 eV along a, 3.24 eV along b and 3.57 eV along c.", "Up to 10 eV, the mean ε₂, smoothed by 0.1 eV, has a peak of 11 at 4.4 eV.", "Sunlight (AM1.5G) offers 5.1 mA/cm² above the band gap of 2.59 eV, of which a film 500 nm thick on a mirror, with no reflection at its front, absorbs 1.1 by direct transitions. With only the radiative loss of a perfect absorber with that gap, a film's efficiency would be 2.3%."]}, "run_times": {"this_property": ["HSE06 single point with band energies (12 atoms, 72 k-points, bands at 2 k-points): 24 s on 16 vCPUs (Intel Xeon).", "r²SCAN single point with independent-particle optics (12 atoms, 135 k-points, 69 bands, k·p interpolation between the k-points): 51 s on 4 vCPUs (Intel Xeon).", "r²SCAN single point with independent-particle optics (12 atoms, 135 k-points, 1 k-point for the optics, 19 empty bands): 22 s on 4 vCPUs (Intel Xeon).", "Together these used 11 vCPU-minutes."]}}